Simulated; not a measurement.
{"formula": "CuMg2GaS4", "space_group": "I-42m", "property": "surface energy and band edges", "of": {"face": "(0 0 1)", "terminations": ["half a plane of CuGa, with 2 S at 1.27 Å beneath it as cut", "half a plane of CuGa, with 2 S at 1.27 Å beneath it as cut"]}, "method": {"name": "r²SCAN on a slab, with HSE06 for the band edges that are marked so", "program": "dft", "known_error": "In our tests on ten faces, ionisation energies were on average 0.4 eV off in HSE06 and 0.8 in r²SCAN, and up to 1.1 and 1.7 too low (MgO), and seven faces' affinities 0.3 and 0.4 eV off on average, and up to 0.9 and 1.2; the surface energy is untested."}, "notes": ["The band edges are the crystal's own, and leave out the face's states in the gap, which either side may hold.", "The cut leaves half of one plane on each side, and a face that ends in a whole plane can have very different values.", "The cut breaks 6.6 Cu–S (2.34 Å) and 6.6 Ga–S (2.30 Å) bonds per nm², for the two new faces together.", "The slab's two sides end in the same planes, but their atoms may lie differently, so its energy and stress are their means, and any pair of numbers has one for each.", "The slab is bare and stoichiometric. A learned potential (PET-OMat) chose its cut and starting positions, from which r²SCAN relaxed it, with its middle held. A reconstruction may have been missed.", "The remaining notes are on the crystal's structure and ground state.", "r²SCAN puts Cu's and Ag's filled d levels too high, so such a compound's gap is typically 0.6 to 1.1 eV too narrow, and can close."], "caution": "Some of these results are doubtful; see the notes after them.", "structure": {"cell": {"a": 5.494, "c": 10.919}, "sites": [["Cu", "2a", 0, 0, 0], ["Mg", "4d", 0, 0.5, 0.25], ["Ga", "2b", 0, 0, 0.5], ["S", "8i", 0.2464, 0.2464, 0.384]], "relaxed_in": "r²SCAN", "starting_structure": "a calculated one, made by putting other elements into a structure from the Materials Project or the Crystallography Open Database and relaxing it with the learned potential PET-OMat", "slab": {"atoms": 64, "thickness_A": 21.8, "surface_cell": {"a": 7.77, "b": 7.77, "gamma": 90.0}}}, "values": {"mean_surface_energy_J_per_m2": 0.99, "ionisation_energy_eV": [5.63, 5.05], "electron_affinity_eV": [3.58, 3.0], "ionisation_energy_hse06_eV": [6.33, 5.69], "electron_affinity_hse06_eV": [3.36, 2.73], "empty_surface_states_below_conduction_bottom_eV": 0.55, "mean_tensile_surface_stress_averaged_over_directions_N_per_m": -0.1, "outer_atoms_move_out_from_slab_middle_A": [{"Cu": -1.13, "Ga": -1.15}, {"Cu": -0.97, "Ga": 0.61}]}, "ground_state": {"method": "r²SCAN", "program": "dft", "energy_above_hull_meV_per_atom": 38, "magnetic_order": "none"}, "notes_on_the_results": {"notes": ["Relaxing forms new S–S bonds of 2.12 Å.", "It moves Ga atoms by up to 1.1 Å, so the values are of a face that has rearranged, and may no longer end as it was cut.", "Another cut of this face gives 1.05 J/m².", "Another cut of this face, which the learned potential puts about as low or lower, wasn't calculated to the end or failed a check."]}, "run_times": {"this_property": ["The learned potential PET-OMat, first guess at the structure, which DFT may not use (8 atoms): 13 s on 4 vCPUs (AMD EPYC).", "The learned potential PET-OMat, screening and relaxations of candidate slabs, 3 runs (at most 128 atoms): from 50 s (1 face) to 5.3 min (13 faces) on 16 vCPUs, summing to 7.4 min.", "r²SCAN single point, 11 runs: from 8 s (40 atoms, 9 k-points, cell with vacuum) to 2.8 min (64 atoms, 49 k-points, cell with vacuum) on 16 vCPUs, summing to 8.0 min.", "r²SCAN single point, 9 runs: from 16 s (8 atoms, 80 k-points) to 92 s (32 atoms, 16 k-points, cell with vacuum) on 4 vCPUs (Intel Xeon), summing to 7.0 min.", "r²SCAN single point, 2 runs: 13 s (8 atoms, 63 k-points) and 32 s (24 atoms, 9 k-points, cell with vacuum) on 4 vCPUs (Intel Xeon).", "r²SCAN relaxation in a fixed cell (24 atoms, 9 k-points, cell with vacuum, 5 steps): 29 s on 4 vCPUs (Intel Xeon 6975P-C).", "r²SCAN relaxation in a fixed cell, 7 runs (cell with vacuum): from 13 s (48 atoms, 9 k-points, 4 steps) to 58 s (80 atoms, 6 k-points, 4 steps) on 16 vCPUs, summing to 3.5 min.", "r²SCAN single point with band energies, 4 runs (cell with vacuum): from 35 s (64 atoms, 9 k-points, bands at 16 k-points) to 3.3 min (80 atoms, 8 k-points, bands at 18 k-points) on 16 vCPUs, summing to 6.0 min.", "r²SCAN single point with band energies (8 atoms, 75 k-points, bands at 1 k-point): 8 s on 4 vCPUs (Intel Xeon).", "HSE06 single point with band energies (8 atoms, 75 k-points, bands at 2 k-points): 17 s on 16 vCPUs (AMD EPYC).", "HSE06 single point, 4 runs (cell with vacuum): from 41 s (24 atoms, 4 k-points) to 2.3 min (48 atoms, 4 k-points) on 16 vCPUs (Intel Xeon), summing to 5.8 min.", "Together these used 8.8 vCPU-hours.", "These runs were for 5 cuts of its faces together."]}}